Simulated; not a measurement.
{"formula": "NbCo2B4", "space_group": "Immm", "property": "relaxed structure and formation energy", "method": {"name": "r²SCAN", "program": "dft", "known_error": "On alloys and other crystals with few anions or none in our tests, it missed measured formation enthalpies by 0.05 eV per atom and volumes by 1.5% on average. Its competing phases and elements may have used any of our builds. Put on one zero, their energies agreed within 0.13 meV per atom in nine of ten, but about one magnetic run in fifty ended in another state."}, "notes": ["A learned potential took the relaxation's first steps, and DFT finished it. No distortion of lower symmetry was looked for, except any that an order of spins or orbitals brings, so the crystal may be unstable against one.", "The hull is built from a list of measured and predicted phases of these elements, in the same method. Most of those were relaxed by a learned potential and then loosely by DFT, which in a few left the potential's cell as it was.", "In our tests the cohesive energies of 22 transition metals missed by 0.4 eV per atom on average, and a compound carries its elements' errors in proportion.", "The states at the Fermi level are averaged over about 0.1 eV.", "A label such as B1 counts that element's sites, in the structure's order.", "The formation energy is relative to bcc Nb, ferromagnetic fcc Co (lower in r²SCAN than its usual form) and α-rhombohedral B.", "Our list of phases has no other structure of this formula, so none was compared.", "r²SCAN puts the magnetic metals Cr, Fe and Co too low in energy beside many of their compounds, so one that has been made can seem unstable, most of all where that element is among its competing phases. In our tests, the formation energies of CoSb, Co₂P, Zr₂Co, HfCo₂, FeGe, FeSi and Cr₃Si lay about 0.1 to 0.2 eV per atom above measured ones, but those of Pt's alloys with Cr or Fe (CrPt₃, FePt, FePt₃ and Fe₃Pt) lay about as far below."], "values": {"formation_energy_eV_per_atom": -0.482, "energy_above_hull_meV_per_atom": 10, "cohesive_energy_eV_per_atom": 6.29, "band_gap_eV": 0.0, "states_at_fermi_level_per_eV_per_atom": 0.24, "unenhanced_sommerfeld_coefficient_mJ_per_K2_per_mol_of_atoms": 0.57, "density_g_per_cm3": 7.19, "volume_Å3_per_atom": 8.38, "magnetic_order": "none", "dimensions_of_bonding": 3, "is_polar": false, "nearest_neighbours_Å": {"B–B": 1.79, "Co–B": 1.99, "Nb–B": 2.37}, "neighbours": {"Nb": "12 B (8 at 2.37 and 4 at 2.45 Å), 4 Co at 2.77 Å and 4 Nb (2 at 3.03 and 2 at 3.12 Å)", "Co": "7 B (1 at 1.99, 2 at 2.08 and 4 at 2.22 Å), 4 Co at 2.68 Å and 2 Nb at 2.77 Å", "B1": "3 B (2 at 1.79 and 1 at 1.89 Å), 2 Co at 2.08 Å and 4 Nb at 2.37 Å", "B2": "2 B at 1.79 Å (116° apart), 5 Co (1 at 1.99 and 4 at 2.22 Å) and 2 Nb at 2.45 Å"}, "lowest_mixture_of_other_formulas": [{"formula": "CoB", "space_group": "Pnma", "share_of_atoms": 0.49, "formation_energy_eV_per_atom": -0.287, "structure_is_from": "the Materials Project"}, {"formula": "Nb5B12", "space_group": "R-3m", "share_of_atoms": 0.347, "formation_energy_eV_per_atom": -0.719, "structure_is_from": "our own calculations"}, {"formula": "NbCoB2", "space_group": "Pnma", "share_of_atoms": 0.163, "formation_energy_eV_per_atom": -0.622, "structure_is_from": "our own calculations"}], "energy_above_that_mixture_meV_per_atom": 10}, "structure": {"cell": {"a": 3.032, "b": 3.12, "c": 12.399}, "sites": [["Nb", "2a", 0, 0, 0], ["Co", "4j", 0.5, 0, 0.1867], ["B", "4i", 0, 0, 0.4239], ["B", "4j", 0.5, 0, 0.3476]], "relaxed_in": "r²SCAN", "before_relaxation": {"source": "a calculated one, made by putting other elements into a structure from the Materials Project or the Crystallography Open Database and relaxing it with the learned potential PET-OMat", "space_group": "Immm", "cell": {"a": 3.059, "b": 3.137, "c": 12.478}, "sites": [["Nb", "2a", 0, 0, 0], ["Co", "4j", 0.5, 0, 0.1867], ["B", "4i", 0, 0, 0.4233], ["B", "4j", 0.5, 0, 0.3484]]}}, "notes_on_the_results": {"notes": ["The relaxed crystal is itself among the listed phases, one from OQMD.", "No lower state came from starting with parallel or opposed spins."]}, "run_times": {"relaxation_and_ground_state": ["The learned potential PET-OMat, first guess at the structure, which DFT may not use (7 atoms): 9 s on 4 vCPUs (Intel Xeon).", "r²SCAN single point, 9 runs: from 7 s (7 atoms, 576 k-points, light settings) to 24 s (14 atoms, 256 k-points, spin-polarised, light settings) on 4 vCPUs, summing to 1.9 min.", "r²SCAN single point, 3 runs (14 atoms, spin-polarised, light settings): from 10 s to 18 s (both of those: 288 k-points) on 16 vCPUs (AMD EPYC), summing to 40 s.", "r²SCAN relaxation (7 atoms, 576 k-points, 8 steps): 16 s on 4 vCPUs (Intel Xeon Platinum 8488C).", "r²SCAN single point with band energies (7 atoms, 800 k-points, bands at 571 k-points): 20 s on 4 vCPUs (Intel Xeon Platinum 8488C).", "Together these used 21 vCPU-minutes."]}}